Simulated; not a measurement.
{"formula": "LaYO2(CN2)", "space_group": "P3m1", "property": "spin–orbit splittings at the band edges", "method": {"name": "r²SCAN with spin–orbit coupling", "program": "dft", "known_error": "In our tests on 11 semiconductors with no atom heavier than tellurium, r²SCAN's split-off energies were typically 5% under the measured ones (in Carrier and Wei, arXiv:cond-mat/0403409), while its gaps are usually too narrow, and its spin splittings have had only one test against measurement (Sakano et al., arXiv:1205.3005)."}, "notes": ["The bands, and so the gap, were made self-consistent with spin–orbit coupling, with no atom moved.", "Coordinates of k are in the reciprocal axes of the conventional cell.", "The remaining notes are on the crystal's structure and ground state.", "The gap in r²SCAN is typically 20 to 30% too narrow, by our tests."], "structure": {"cell": {"a": 3.858, "c": 8.302}, "sites": [["La", "1a", 0, 0, 0], ["Y", "1b", "1/3", "2/3", 0.3595], ["C", "1c", "2/3", "1/3", 0.6724], ["O", "1a", 0, 0, 0.2935], ["O", "1b", "1/3", "2/3", 0.0881], ["N", "1c", "2/3", "1/3", 0.5246], ["N", "1c", "2/3", "1/3", 0.8205]], "relaxed_in": "r²SCAN", "starting_structure": "a calculated one from the Open Quantum Materials Database"}, "values": {"r²SCAN_gap_without_the_coupling_eV": 4.26, "r²SCAN_gap_with_the_coupling_eV": 4.23, "valence_top_at": "near k = (0.11, 0.11, 0)", "conduction_bottom_at": "K", "valence_spin_splitting_meV": 24, "conduction_spin_splitting_meV": 39}, "ground_state": {"method": "r²SCAN", "program": "dft", "energy_above_hull_meV_per_atom": 31, "magnetic_order": "none"}, "notes_on_the_results": {"notes": ["Without the coupling, neither edge is a threefold level that lies clear of the other bands, so no split-off energy is given.", "Spins at the valence edge: the band's two branches lie 24 meV apart. The edge is a valley away from the k-points at which time reversal makes them meet, so it has no linear coefficient.", "Spins at the conduction edge: the band's two branches lie 39 meV apart, with their spins along [0 0 1]. The edge is a valley away from the k-points at which time reversal makes them meet, so it has no linear coefficient."]}, "run_times": {"this_property": ["r²SCAN+SOC single point with band energies (7 atoms, 108 k-points, with a search for the band edges over many further k-points): 14 s on 16 vCPUs (AMD EPYC)."]}}